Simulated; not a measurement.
{"formula": "MoCr2Ge", "space_group": "P4_2/mmc", "property": "magnetic ordering temperature, exchange couplings and magnons", "method": {"name": "r²SCAN linear response, with a classical Monte Carlo", "program": "The DFT code and UppASD 6.0.2"}, "notes": ["The spins are turned slightly, with all the electrons free to relax, and the energy is mapped on E = −Σ J e·e over pairs of unit vectors, so a positive J favours parallel spins.", "The response is on a k-mesh of 864 points, with 92 empty bands and a smearing of 0.1 eV.", "The model leaves out anisotropy, which can hold a collinear order against a small gain.", "The Curie–Weiss temperature is much rougher than an ordering temperature, and can have the wrong sign where couplings compete.", "A coupling's neighbours are the number of such pairs that an atom of its first site has, on average.", "The remaining notes are on the crystal's structure and ground state.", "r²SCAN puts the magnetic metals Cr, Fe and Co too low in energy beside many of their compounds, so one that has been made can seem unstable, most of all where that element is among its competing phases.", "r²SCAN can give a metal moments that are too large, or that the real one lacks, and can choose the wrong order."], "caution": "Some of these results are doubtful; see the notes after them.", "structure": {"cell": {"a": 4.756, "c": 4.91}, "sites": [["Mo", "2e", 0, 0, 0.25], ["Cr", "4k", 0.2548, 0.5, 0.5], ["Ge", "2c", 0, 0.5, 0]], "relaxed_in": "r²SCAN", "starting_structure": "a calculated one from the Open Quantum Materials Database"}, "values": {"neel_temperature_K": null, "mean_field_temperature_K": null, "curie_weiss_temperature_K": -2500, "model_keeps_the_order": false, "magnon_bandwidth_meV": null, "mean_spins_with_what_they_induce_μB": {"Cr": 2.14}, "chief_couplings": [{"pair": "Cr–Cr", "distance_Å": 2.33, "neighbours": 1, "spins": "opposed", "J_meV": -284.1}, {"pair": "Cr–Cr", "distance_Å": 2.42, "neighbours": 1, "spins": "opposed", "J_meV": -144.3}, {"pair": "Cr–Cr", "distance_Å": 2.96, "neighbours": 4, "spins": "half opposed", "J_meV": -59.7}, {"pair": "Cr–Cr", "distance_Å": 4.5, "neighbours": 4, "spins": "parallel", "J_meV": 2.6}, {"pair": "Cr–Cr", "distance_Å": 4.5, "neighbours": 4, "spins": "opposed", "J_meV": 0.3}, {"pair": "Cr–Cr", "distance_Å": 4.76, "neighbours": 2, "spins": "parallel", "J_meV": 9.2}, {"pair": "Cr–Cr", "distance_Å": 4.76, "neighbours": 2, "spins": "parallel", "J_meV": -8.1}, {"pair": "Cr–Cr", "distance_Å": 5.64, "neighbours": 2, "spins": "opposed", "J_meV": -9.1}, {"pair": "Cr–Cr", "distance_Å": 5.64, "neighbours": 2, "spins": "parallel", "J_meV": 3.8}]}, "ground_state": {"method": "r²SCAN", "program": "dft", "energy_above_hull_meV_per_atom": 76, "magnetic_order": "antiferromagnetic"}, "notes_on_the_results": {"notes": ["With all its spins parallel, the crystal lies 179 meV per spin above this order in r²SCAN, which is far less than in the model. So its spins don't follow the model, and none of these values can be relied on.", "In this calculation it is a metal.", "All of one atom's couplings add up to: Cr +464 meV. In such a sum each counts as positive where it favours this order. The model fades them out between 7 and 14 Å, and each sum is of the faded ones, though the chief couplings are given whole. Pairs that the crystal's symmetry relates have different couplings in this order, which no Heisenberg model on a rigid lattice would give. The couplings are therefore averaged, and then add up to: Cr +431 meV. In the model, parallel spins lie 538 meV per spin above this order, with the structure held.", "Cooled in UppASD, the model ends in a spiral or canted state, 14 meV per spin below this order. That gain is 6.0% of the cooled state's energy. In that state the Cr–Cr pairs at 2.96 Å that are opposed in this order have a mean cosine of 0.00, and the Cr–Cr pairs at 2.96 Å that are parallel in this order have a mean cosine of 0.00. That is for the averaged couplings. With those that were calculated, a small turn lowers this order's energy.", "In a classical Monte Carlo (UppASD) the cooled state orders at 328 K, against 1780 K in mean field. Since that state isn't the collinear order that was calculated, neither of its temperatures is given as a value. Couplings from small turns may not hold so far from the calculated order, so they suggest only that turning some spins would lower it.", "The remaining notes are on the crystal's structure and ground state.", "In its magnetic order, a distortion strains the crystal by up to 0.2%, which is averaged out in the structure that is given."]}, "run_times": {"this_property": ["r²SCAN single point (8 atoms, 128 k-points, spin-polarised, light settings): 18 s on 4 vCPUs (Intel Xeon).", "r²SCAN single point with exchange couplings (8 atoms, 864 k-points, spin-polarised): 22 min on 16 vCPUs (AMD EPYC).", "UppASD, classical Heisenberg Monte Carlo temperature scan with the model's ground state (4 spins and 836 couplings per cell, supercells of some thousands of spins): 73 s on 16 vCPUs (Intel Xeon).", "Together these used 6.1 vCPU-hours."]}}